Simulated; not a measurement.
{"formula": "Ga3AsS3", "space_group": "Cm", "property": "second-order optical susceptibility", "method": {"name": "r²SCAN perturbation theory to third order, for the electrons at low frequency with the ions held", "program": "The DFT code, with our own scripts for the figures over directions", "known_error": "In our tests on CdTe, ZnGeP₂, GaAs and ZnO, whose gaps in r²SCAN are under 1.5 eV, the largest entries were 1.2, 1.2, 1.35 and 3.2 times those measured with infrared light (ZnO's by Zu et al., arXiv:2304.14532), and a smaller entry was far rougher."}, "notes": ["The response has local fields but no excitons, and keeps r²SCAN's own gap, which is about 1.2 eV on its k-mesh, though a mesh can miss the band edges.", "d is half of χ⁽²⁾, in Voigt's notation with x along a, y along b and z normal to both. Symmetry, and Kleinman's at low frequency, gives the entries that aren't listed, and all change sign in the inverted crystal.", "A powder's d is Kurtz and Perry's root mean square over orientations, which ignores phase matching. The largest d is a size, without its sign.", "The remaining notes are on the crystal's structure and ground state.", "The gap in r²SCAN is typically 20 to 30% too narrow, by our tests."], "structure": {"cell": {"a": 12.757, "b": 3.783, "c": 6.638, "beta": 99.28}, "sites": [["Ga", "2a", 0, 0, 0], ["Ga", "2a", 0.2238, 0, 0.7624], ["Ga", "2a", 0.4926, 0, 0.4969], ["As", "2a", 0.418, 0, 0.8096], ["S", "2a", 0.1756, 0, 0.0666], ["S", "2a", 0.6749, 0, 0.5527], ["S", "2a", 0.9311, 0, 0.3077]], "relaxed_in": "r²SCAN", "starting_structure": "a calculated one, made by putting other elements into a structure from the Materials Project or the Crystallography Open Database and relaxing it with the learned potential PET-OMat"}, "values": {"powder_d_pm_per_V": 21.2, "largest_d_with_pump_and_harmonic_polarised_alike_pm_per_V": 39.5, "light_polarised_for_that_d": "at θ = 78° from z and φ = 0° from x", "d_pm_per_V": {"d11": 35.2, "d32": -15.8, "d13": -15.2, "d31": 14.2, "d33": 12.5, "d12": 2.19}, "refractive_indices_for_light_polarised": {"at θ = 30° from z and φ = 0° from x": 2.508, "at θ = 60° from z and φ = 180° from x": 2.562, "along b": 2.607}, "miller_ratio_pm_per_V": 0.124}, "ground_state": {"method": "r²SCAN", "program": "dft", "energy_above_hull_meV_per_atom": 22, "magnetic_order": "none"}, "notes_on_the_results": {"notes": ["Miller's ratio is the powder's d over the cube of the mean linear susceptibility. The run bounds its own numerical error at 0.06 pm/V in an entry of d."]}, "run_times": {"this_property": ["r²SCAN DFPT Raman tensors and χ⁽²⁾ with their ground state (7 atoms, 144 k-points, 1,568-point k-mesh for the density and further k-points of its own for the field's response): 6.2 min on 16 vCPUs (AMD EPYC)."]}}